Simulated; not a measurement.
{"formula": "ScAu4Zn3", "space_group": "P4/mmm", "property": "Mössbauer parameters", "of": {"nucleus": "197Au"}, "method": {"name": "r²SCAN", "program": "dft", "known_error": "Those of linear gold(I) were 11 to 38% too small, and those of square-planar gold(III) up to 1.9 mm/s off, most of all where the measured one is near zero."}, "notes": ["Spin–orbit coupling is left out, which can move the gradients at and beside Au. In our tests it moved some heavy elements' by next to nothing, and Bi's in Bi₂Se₃ by over half.", "The line was fitted to shifts from −1.47 to +2.45 mm/s, so one outside that range may be further off."], "caution": "Some of these results are doubtful; see the notes after them.", "values": {"sites": {"Au": {"isomer_shift_mm_per_s": null, "quadrupole_splitting_mm_per_s": -0.06}}}, "structure": {"cell": {"a": 4.507, "c": 6.528}, "sites": [["Sc", "1a", 0, 0, 0], ["Au", "4i", 0, 0.5, 0.2621], ["Zn", "1b", 0, 0, 0.5], ["Zn", "1c", 0.5, 0.5, 0], ["Zn", "1d", 0.5, 0.5, 0.5]], "relaxed_in": "r²SCAN", "starting_structure": "a calculated one from the Alexandria database"}, "ground_state": {"method": "r²SCAN", "program": "dft", "energy_above_hull_meV_per_atom": 50, "magnetic_order": "none"}, "notes_on_the_results": {"notes": ["The parameters are for atoms at rest. Velocities are for the γ ray of 77.3 keV. The splitting has the sign of eQVzz, for the ground level's tabulated quadrupole moment Q of +547 mb (Stone, IAEA, INDC(NDS)-0833, 2021).", "At Au the isomer shift comes out as +3.57 mm/s.", "At Au, a coarser mesh of k-points changes the quadrupole splitting by 0.02 mm/s.", "So its gradient, in 10²¹ V/m², isn't given as a value: Vzz = −0.55 along c and η = 0.51.", "By Löwdin's projections in the DFT code, Au's d orbitals hold 9.73 electrons, and dxy + dx²−y² − (dxz + dyz)/2 − dz² is 0.00, with z along the axis of Vzz. These counts move charge from anions to cations, so they compare only between sites with like neighbours, and to about 0.03 electron. A positive imbalance makes Vzz more positive, but uneven p orbitals, which aren't counted, often outweigh it.", "The isomer shift is against a source in Pt, from the density at the nucleus by a straight line that is fitted to the measured shifts of 12 sites. It misses those by nearly a fifth of their range, so the shift isn't given as a value."]}, "run_times": {"this_property": ["r²SCAN single point with electric field gradients (8 atoms, 2,916 k-points): 45 s on 4 vCPUs (Intel Xeon).", "r²SCAN single point with electric field gradients on a coarser k-mesh as a check (8 atoms, 1,372 k-points): 23 s on 4 vCPUs (Intel Xeon).", "r²SCAN single point (8 atoms, 640 k-points): 24 s on 4 vCPUs (AMD EPYC).", "Together these used 6.1 vCPU-minutes."]}}